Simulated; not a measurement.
{"title": "On β-ZrF₄(100) with one added ZrF₄ unit, one Zr atom takes 3 NMe₂ in exchange for the surface's halide", "sort": "ligand exchange", "process": "A model of a step in thermal atomic layer etching. Materials and reagents are varied systematically, so this pair needn't be a known or workable etch.", "surface": "β-ZrF₄(100) with one added ZrF₄ unit. The reacting atom is the added Zr. As prepared it has 6 F as neighbours, of which 2 F are terminal. But the starting surface here is a rebuilt form that a search found, 0.06 eV below the prepared one in r²SCAN+rVV10, in which the Zr atom has 6 F as neighbours.", "notation": "Each energy is that of its equation's right side less the left, so it's negative where energy is released. What isn't in square brackets is a gas. NMe₂ is dimethylamide.", "series": [{"series": "On fluorides and fluorinated surfaces, a metal atom takes 3 NMe₂ in exchange for the surface's halide", "what_changes": "the surface", "here": "β-ZrF₄(100) with one added ZrF₄ unit"}, {"series": "On surfaces of ZrF₄, a metal atom takes 3 NMe₂ in exchange for the surface's halide", "what_changes": "the face or the site", "here": "β-ZrF₄(100) with one added ZrF₄ unit"}, {"series": "On β-ZrF₄(100) with one added ZrF₄ unit, one Zr atom takes 3 of an anionic ligand in exchange for the surface's halide", "what_changes": "the ligand", "here": "NMe₂"}, {"series": "On β-ZrF₄(100) with one added ZrF₄ unit, one Zr atom takes one NMe₂ after another", "what_changes": "their number", "here": 3}], "method": {"slab": "The slab was cut from the crystal, at r²SCAN+rVV10's lattice, as a stoichiometric and nonpolar one whose ending the learned potential PET-MAD chose. Both its sides were relaxed in r²SCAN+rVV10 before its lowest atoms were held. One formula unit was then put on top, in the lowest place that the potential found, as a model of a rough surface. A search with that potential then led to a lower form of its top, which DFT confirmed and relaxed. For this record DFT relaxed all but the 54 held atoms of the slab's 165 (Zr₃₃F₁₃₂), in a periodic cell of 12.59 by 12.59 Å at 75° (1.54 nm²) that is 35 Å high.", "dft": "Plane-wave PAW DFT in our DFT code, with a cutoff of 570 eV (around which the plane waves fade out), the Γ point alone, Gaussian smearing of 0.02 eV and a dipole correction. Each gas is one molecule in a box, at the same cutoff. Structures were converged on r²SCAN+rVV10's own forces, to 0.03 eV/Å unless a doubt says otherwise, by our optimiser, in which a learned potential only chooses the next point. Each energy is then a single point with a search for lower electronic states, magnetic ones included. The values in HSE06-D3(BJ), rev-vdW-DF2, RPBE and ωB97M-V are such single points on r²SCAN+rVV10's structures, and not those methods' own minima or saddles. RPBE has no dispersion term, so can put a state that dispersion binds, as it does a large adsorbed molecule, far too high.", "search": "Each changed surface was searched with the potential PET-MAD-S 1.6, learned from r²SCAN without spin, with D3(BJ) added, in 480 to 576 relaxations from random starts, short hot dynamics, ligands placed anew and hops of anions. Only forms in which every ligand is whole and bonded to the reacting atom, and no other metal atom has moved by over 1.6 Å, were counted. Those counts include a deeper search, from new starts and with more moves of anions, for the surface with 2 NMe₂ on its Zr atom and 2 F fewer, the surface with 3 NMe₂ on its Zr atom and 3 F fewer and the surface without its Zr atom and 4 F. The vacancy was also searched without the limit on moves, which gained 0.1 eV at most. More starts were then made from these states' forms and their relatives' (with other ligands, or more or fewer, on this slab or a like one), and most were first relaxed and ranked with a second learned potential. Such a start led DFT to the given form of [the starting surface] and [the surface with 2 NMe₂ on its Zr atom and 2 F fewer]. This record's counts and times leave out that ranking, and the starts that weren't kept. Molecules' shapes and spins were searched with the learned potential OrbMol-v2. DFT relaxed the lowest one or few of each, and its own lowest is given. A lower form may exist.", "crystal": "The bulk crystal is ZrF₄ in the space group C2/c, relaxed in r²SCAN+rVV10, with a 3×3×4 mesh of k-points."}, "known_errors": ["This sort missed our check against the temperatures at which chlorosilanes and TiCl₄ begin to etch fluoride powders, which tests only an order. Over 17 cases, the energy of an atom's whole removal from one flat face in r²SCAN+rVV10 put 28 of 38 like pairs (74%) in the measured order, where the mark was 75% and chance gives 50%. Those cases rest on seven slabs, and no other ligand or sort of surface was tested.", "A search with twice the effort and another seed led DFT to a form of one of the changed surfaces over 0.1 eV lower in 11 of 46 repeated cases (by up to 1.33 eV). Those repeats were made without any deeper search. On halides, slabs with 1.5 to 2.1 times the atoms changed 12 cases' energies by 0.076 eV on average (2.1% of their mean size), and by at most 0.22. VASP, on the same structures and where it found the same total moments, changed 26 cases' energies by 0.035 eV on average (1.3% of their mean size), and by at most 0.18. A finer k-mesh changed 24 cases' energies by 0.007 eV on average (0.2% of their mean size), and by at most 0.08.", "With two or more ligands on the atom, one search alone can miss a far lower form. ", "Molecules and crystals passed our check of the changes between like cases, against measured or tabulated enthalpies, which include the vibrations that these energies lack. r²SCAN+rVV10's mean errors, with their shares of the enthalpies' mean size, were 0.17 eV (5%) for 19 sublimations of halides, 0.10 eV (9%) for 13 gaseous dimers and adducts, 0.31 eV (33%) for 9 gas reactions that each exchange two to four F for Cl (half of it from InF₃ alone) and 0.33 eV (35%) for 4 reactions that form gaseous acetylacetonates. In the first two groups its values mostly lie above the enthalpies. On r²SCAN+rVV10's structures the four shares were 4, 8, 50 and 52% in HSE06-D3(BJ); 11, 10, 39 and 46% in rev-vdW-DF2; 43, 42, 41 and 53% in RPBE; 4, 5, 35 and 24% in ωB97M-V.", "Energies are electronic ones, extrapolated to no smearing, with no zero-point, thermal or entropy terms and no spin–orbit coupling. They hold for this slab and coverage, and the slab's size wasn't varied for this case.", "These are differences between minima. No barrier was calculated, nor any decomposition of the ligands, and each gas is the one written molecule, though some would condense or form larger ones."], "values": [{"quantity": "energy to take up the last ligand from its acid", "definition": "[the surface with 2 NMe₂ on its Zr atom and 2 F fewer] + HNMe₂ → [the surface with 3 NMe₂ on its Zr atom and 3 F fewer] + HF", "eV": {"r²SCAN+rVV10": 1.07, "HSE06-D3(BJ)": 0.98, "rev-vdW-DF2": 1.04, "RPBE": 1.46}, "agreement": "The 3 methods with dispersion agree on the sign, and span 0.09 eV, or 8% of r²SCAN+rVV10's value. RPBE, without dispersion, has the same sign as r²SCAN+rVV10."}, {"quantity": "energy for the atom to leave with its ligands", "definition": "[the surface with 3 NMe₂ on its Zr atom and 3 F fewer] → [the surface without its Zr atom and 4 F] + ZrF(NMe₂)₃", "eV": {"r²SCAN+rVV10": 3.34, "HSE06-D3(BJ)": 3.01, "rev-vdW-DF2": 2.58, "RPBE": 0.05}, "agreement": "The 3 methods with dispersion agree on the sign, and span 0.76 eV, or 23% of r²SCAN+rVV10's value. RPBE, without dispersion, has the same sign as r²SCAN+rVV10."}, {"quantity": "energy for the atom to leave as its plain halide", "definition": "[the starting surface] → [the surface without its Zr atom and 4 F] + ZrF₄", "eV": {"r²SCAN+rVV10": 2.1, "HSE06-D3(BJ)": 1.54, "rev-vdW-DF2": 1.21, "RPBE": -0.87, "ωB97M-V": 2.12}, "agreement": "The 4 methods with dispersion agree on the sign, and span 0.91 eV, or 43% of r²SCAN+rVV10's value. RPBE, without dispersion, has the opposite sign to r²SCAN+rVV10."}, {"quantity": "energy of the whole removal from this site", "definition": "[the starting surface] + 3 HNMe₂ → [the surface without its Zr atom and 4 F] + ZrF(NMe₂)₃ + 3 HF", "eV": {"r²SCAN+rVV10": 5.64, "HSE06-D3(BJ)": 4.89, "rev-vdW-DF2": 4.61, "RPBE": 2.97, "ωB97M-V": 5.7}, "agreement": "The 4 methods with dispersion agree on the sign, and span 1.09 eV, or 19% of r²SCAN+rVV10's value. RPBE, without dispersion, has the same sign as r²SCAN+rVV10."}, {"quantity": "energy of the whole removal from the bulk crystal", "definition": "[one Zr atom's share of the bulk crystal] + 3 HNMe₂ → ZrF(NMe₂)₃ + 3 HF", "eV": {"r²SCAN+rVV10": 6.14, "HSE06-D3(BJ)": 5.64, "rev-vdW-DF2": 5.29, "RPBE": 4.22, "ωB97M-V": 6.2}, "agreement": "The 4 methods with dispersion agree on the sign, and span 0.91 eV, or 15% of r²SCAN+rVV10's value. RPBE, without dispersion, has the same sign as r²SCAN+rVV10."}, {"quantity": "energy to take up the last ligand from another reagent", "definition": "[the surface with 2 NMe₂ on its Zr atom and 2 F fewer] + Ga(NMe₂)₃ → [the surface with 3 NMe₂ on its Zr atom and 3 F fewer] + GaF(NMe₂)₂", "eV": {"r²SCAN+rVV10": 0.33, "HSE06-D3(BJ)": 0.3, "rev-vdW-DF2": 0.35, "RPBE": 0.55}, "agreement": "The 3 methods with dispersion agree on the sign, and span 0.05 eV, or 15% of r²SCAN+rVV10's value. RPBE, without dispersion, has the same sign as r²SCAN+rVV10."}, {"quantity": "energy of the whole removal from this site by that reagent", "definition": "[the starting surface] + 3 Ga(NMe₂)₃ → [the surface without its Zr atom and 4 F] + ZrF(NMe₂)₃ + 3 GaF(NMe₂)₂", "eV": {"r²SCAN+rVV10": 3.44, "HSE06-D3(BJ)": 2.84, "rev-vdW-DF2": 2.54, "RPBE": 0.24, "ωB97M-V": 3.6}, "agreement": "The 4 methods with dispersion agree on the sign, and span 1.06 eV, or 31% of r²SCAN+rVV10's value. RPBE, without dispersion, has the same sign as r²SCAN+rVV10."}], "notes": ["HSE06-D3(BJ), rev-vdW-DF2 and above all RPBE put the prepared surface below the rebuilt one, which shifts their values wherever only one side is rebuilt.", "In the search for the surface with 2 NMe₂ on its Zr atom and 2 F fewer, the learned potential met a form 0.17 eV below the given one, in which a ligand broke up or bonded to another atom than a metal's, and which DFT didn't calculate. That form was passed over, so the state may be metastable.", "With 2 NMe₂, the Zr atom has moved 2.1 Å from its place in the rebuilt surface.", "With 3 NMe₂, the Zr atom has moved 2.3 Å from its place in the rebuilt surface, and is already partly removed."], "states": {"about": "All of these are r²SCAN+rVV10's, unless a key names another method. An atom's number is its place in the cell, and a bonded neighbour is any atom within about 1.3 times the sum of the covalent radii. A slab's gap and edges are those of the whole thin slab at its k-points, surface states and underside included, so they aren't the material's own. Where a molecule has no bound empty level, its LUMO is a state of its box. The dipole is the whole cell's, and is positive where its positive end is on top. Numbers differ from state to state. Positions are those of the reacting atom, its ligands and their bonded neighbours, or of the atoms around a vacancy, with the vacuum along +z.", "each": [{"state": "the starting surface", "formula": "Zr₃₃F₁₃₂", "other_starts_relaxed_by_dft_lie_higher_by_eV": [0.06], "bonded_neighbours_Å": {"Zr161": "F164 1.88, F146 2.00, F165 2.04, F162 2.07, F141 2.07, F163 2.08"}, "bonds_that_tie_it_to_the_surface_Å": {"Zr161": [2.0, 2.04, 2.07, 2.07, 2.08]}, "bader_charges_e": {"Zr161": 2.88}, "gap_eV": {"r²SCAN+rVV10": 5.35, "HSE06-D3(BJ)": 6.89}, "band_edges_from_the_vacuum_eV": {"r²SCAN+rVV10": {"highest_filled": -10.2, "lowest_empty": -4.84}, "HSE06-D3(BJ)": {"highest_filled": -11.37, "lowest_empty": -4.48}}, "dipole_e_Å": 0.36, "positions_Å": "F141 9.02 8.54 17.37; F146 10.94 7.50 18.76; Zr161 9.47 8.69 19.39; F162 7.69 9.72 19.18; F163 10.50 10.39 18.79; F164 9.75 8.88 21.24; F165 8.31 7.00 19.41"}, {"state": "the surface with 2 NMe₂ on its Zr atom and 2 F fewer", "formula": "Zr₃₃C₄H₁₂N₂F₁₃₀", "other_starts_relaxed_by_dft_lie_higher_by_eV": [0.6, 0.68, 1.03, 1.03, 1.05, 1.09], "bonded_neighbours_Å": {"Zr160": "F161 1.90, F142 1.93, F163 2.20, F141 2.22, F128 2.43, N173 2.22, N164 2.29"}, "bonds_that_tie_it_to_the_surface_Å": {"Zr160": [2.2, 2.22, 2.43]}, "ligands'_bonds_to_metal_atoms_Å": ["NMe₂: N164–Zr21 2.18, N164–Zr160 2.29", "NMe₂: N173–Zr30 2.25, N173–Zr160 2.22"], "rise_from_its_starting_place_Å": 0.9, "bader_charges_e": {"Zr160": 2.68, "N164": -1.26, "N173": -1.25, "sum over the ligands": -0.91}, "gap_eV": {"r²SCAN+rVV10": 2.61, "HSE06-D3(BJ)": 3.68}, "dipole_e_Å": 0.58}, {"state": "the surface with 3 NMe₂ on its Zr atom and 3 F fewer", "formula": "Zr₃₃C₆H₁₈N₃F₁₂₉", "other_starts_relaxed_by_dft_lie_higher_by_eV": [0.15, 1.11, 1.17, 1.18, 1.32], "bonded_neighbours_Å": {"Zr161": "F142 1.94, F146 2.21, F141 2.25, F128 2.46, N163 2.02, N181 2.26, N172 2.32"}, "bonds_that_tie_it_to_the_surface_Å": {"Zr161": [2.21, 2.25, 2.46]}, "ligands'_bonds_to_metal_atoms_Å": ["NMe₂: N163–Zr161 2.02", "NMe₂: N172–Zr21 2.16, N172–Zr161 2.32", "NMe₂: N181–Zr30 2.24, N181–Zr161 2.26"], "rise_from_its_starting_place_Å": 1.01, "bader_charges_e": {"Zr161": 2.57, "N163": -1.25, "N172": -1.26, "N181": -1.25, "sum over the ligands": -1.41}, "gap_eV": {"r²SCAN+rVV10": 1.08, "HSE06-D3(BJ)": 2.05}, "band_edges_from_the_vacuum_eV": {"r²SCAN+rVV10": {"highest_filled": -5.41, "lowest_empty": -4.33}, "HSE06-D3(BJ)": {"highest_filled": -6.04, "lowest_empty": -3.99}}, "dipole_e_Å": 0.79, "positions_Å": "Zr21 6.05 9.74 17.92; Zr30 7.28 5.64 18.08; F128 6.26 7.65 18.34; F141 7.90 9.65 18.81; F142 6.65 7.95 22.11; F146 8.68 7.07 18.82; Zr161 7.53 8.11 20.40; N163 9.20 8.68 21.37; C164 10.41 9.03 20.63; C165 9.40 8.84 22.80; H166 10.26 8.91 19.56; H167 11.24 8.38 20.92; H168 10.69 10.07 20.82; H169 8.49 8.58 23.35; H170 10.22 8.19 23.15; H171 9.68 9.87 23.04; N172 5.73 9.53 20.05; C173 5.95 10.78 20.78; C174 4.42 8.95 20.40; H175 6.89 11.25 20.48; H176 5.99 10.58 21.86; H177 5.14 11.50 20.59; H178 4.44 8.58 21.43; H179 4.19 8.10 19.74; H180 3.63 9.69 20.30; N181 7.07 5.90 20.29; C182 5.75 5.51 20.81; C183 8.11 5.17 21.04; H184 5.70 5.73 21.88; H185 5.58 4.44 20.65; H186 4.96 6.06 20.31; H187 8.01 5.39 22.11; H188 9.11 5.47 20.71; H189 7.99 4.09 20.90"}, {"state": "HNMe₂", "formula": "C₂H₇N", "bonded_neighbours_Å": {"H1": "N2 1.01"}, "bader_charges_e": {"H1": 0.34, "N2": -1.03}}, {"state": "HF", "formula": "HF", "bonded_neighbours_Å": {"H1": "F2 0.92"}, "bader_charges_e": {"H1": 0.72, "F2": -0.72}}, {"state": "the surface without its Zr atom and 4 F", "formula": "Zr₃₂F₁₂₈", "other_starts_relaxed_by_dft_lie_higher_by_eV": [0.28], "bonded_neighbours_Å": {"F141": "Zr21 1.88", "F160": "Zr23 1.87", "Zr21": "F141 1.88, F142 1.91, F114 2.12, F111 2.14, F127 2.17, F110 2.21, F128 2.25", "Zr30": "F147 1.87, F128 2.02, F117 2.04, F134 2.04, F139 2.05, F109 2.12", "Zr26": "F148 1.87, F118 2.07, F122 2.08, F120 2.08, F125 2.10, F126 2.15, F121 2.20", "Zr22": "8 F at 2.07 to 2.14"}, "gap_eV": {"r²SCAN+rVV10": 5.56, "HSE06-D3(BJ)": 7.06}, "dipole_e_Å": 0.02, "positions_Å": "Zr21 5.99 9.62 17.95; Zr22 8.85 8.41 15.14; Zr26 12.36 7.21 17.04; Zr30 7.30 5.73 17.91; F141 6.92 10.15 19.50; F160 11.33 11.30 18.92"}, {"state": "ZrF(NMe₂)₃", "formula": "ZrC₆H₁₈N₃F", "bonded_neighbours_Å": {"Zr1": "F2 1.95, N3 2.04, N21 2.04, N12 2.04"}, "bader_charges_e": {"Zr1": 2.43, "F2": -0.75, "N3": -1.26, "N12": -1.26, "N21": -1.26}, "homo_lumo_gap_eV": {"r²SCAN+rVV10": 4.56, "HSE06-D3(BJ)": 5.16}, "positions_Å": "Zr1 9.11 9.02 9.61; F2 8.39 10.76 9.09; N3 9.46 7.86 7.97; C4 8.32 7.78 7.08; C5 10.62 7.17 7.45; H6 7.99 6.74 6.92; H7 8.53 8.21 6.09; H8 7.46 8.32 7.49; H9 10.43 6.10 7.31; H10 11.46 7.28 8.14; H11 10.93 7.58 6.48; N12 10.87 9.22 10.61; C13 11.81 10.08 9.91; C14 11.36 8.79 11.90; H15 11.40 10.41 8.95; H16 12.76 9.56 9.70; H17 12.05 10.99 10.49; H18 10.62 8.16 12.39; H19 12.28 8.20 11.80; H20 11.58 9.64 12.56; N21 7.81 8.02 10.82; C22 7.18 6.72 10.78; C23 7.34 8.83 11.92; H24 7.56 6.15 9.92; H25 6.09 6.79 10.69; H26 7.39 6.14 11.69; H27 7.82 9.82 11.91; H28 6.25 9.00 11.87; H29 7.57 8.38 12.89"}, {"state": "ZrF₄", "formula": "ZrF₄", "bonded_neighbours_Å": {"Zr1": "F5 1.90, F3 1.90, F2 1.90, F4 1.90"}, "bader_charges_e": {"Zr1": 2.75, "F5": -0.69}}, {"state": "Ga(NMe₂)₃", "formula": "GaC₆H₁₈N₃", "bonded_neighbours_Å": {"Ga1": "N11 1.81, N20 1.81, N2 1.81"}, "bader_charges_e": {"Ga1": 1.65, "N20": -1.27}}, {"state": "GaF(NMe₂)₂", "formula": "GaC₄H₁₂N₂F", "bonded_neighbours_Å": {"Ga1": "F2 1.76, N3 1.79, N12 1.79"}, "bader_charges_e": {"Ga1": 1.75, "F2": -0.75, "N12": -1.28}}]}, "run_times": ["r²SCAN+rVV10 relaxation in our DFT code, with the learned potential PET-MAD choosing the steps, 19 runs (160 to 189 atoms): 61 to 751 s each on 16 vCPUs (AMD EPYC, AMD EPYC 9755, Intel Xeon).", "r²SCAN+rVV10 single point in our DFT code, with a search for lower electronic states, 19 runs (160 to 189 atoms): 142 to 1,368 s each on 16 vCPUs (AMD EPYC, AMD EPYC 9755, Intel Xeon, Intel Xeon 6975P-C).", "search for low forms with the learned potential PET-MAD and D3(BJ), 9 runs (160 to 189 atoms): 2,609 to 7,295 s each on 16 vCPUs (AMD EPYC, Intel Xeon).", "search for low forms with the learned potential PET-MAD and D3(BJ) (165 atoms): 3,458 s on 32 vCPUs (AMD EPYC).", "rev-vdW-DF2 single point in our DFT code, with a search for lower electronic states, 5 runs (160 to 189 atoms): 96 to 230 s each on 16 vCPUs (AMD EPYC, AMD EPYC 9755, Intel Xeon).", "RPBE single point in our DFT code, with a search for lower electronic states, 5 runs (160 to 189 atoms): 77 to 152 s each on 16 vCPUs (AMD EPYC, AMD EPYC 9755, Intel Xeon).", "HSE06-D3(BJ) single point in our DFT code, with a search for lower electronic states, 3 runs (165 to 189 atoms): 23 to 28 s each on one H100.", "ωB97M-V single point in our DFT code, with a search for lower electronic states, 2 runs (165 to 181 atoms): 79 to 86 s each on one H100.", "search for a molecule's low forms with the learned potential OrbMol-v2, 6 runs (2 to 29 atoms): 13 to 111 s each on 8 vCPUs (AMD EPYC, Intel Xeon).", "r²SCAN+rVV10 relaxation of a molecule in our DFT code, with the learned potential OrbMol-v2 choosing the steps, 6 runs (2 to 29 atoms): 12 to 62 s each on 16 vCPUs (AMD EPYC).", "r²SCAN+rVV10 single point of a molecule in our DFT code, with a search for lower electronic states, 3 runs (2 to 10 atoms): 32 to 44 s each on 8 vCPUs (AMD EPYC).", "rev-vdW-DF2 single point of a molecule in our DFT code, with a search for lower electronic states, 3 runs (2 to 10 atoms): 18 to 26 s each on 8 vCPUs (AMD EPYC).", "RPBE single point of a molecule in our DFT code, with a search for lower electronic states, 3 runs (2 to 10 atoms): 9 to 13 s each on 8 vCPUs (AMD EPYC).", "HSE06-D3(BJ) single point of a molecule in our DFT code, with a search for lower electronic states, 2 runs (2 to 10 atoms): 19 to 29 s each on 8 vCPUs (AMD EPYC).", "ωB97M-V single point of a molecule in our DFT code, with a search for lower electronic states, 2 runs (2 to 10 atoms): 66 to 83 s each on 8 vCPUs (AMD EPYC).", "HSE06-D3(BJ) single point in our DFT code, with a search for lower electronic states, 2 runs (160 atoms): 21 to 22 s each on one H200.", "ωB97M-V single point in our DFT code, with a search for lower electronic states, 2 runs (160 atoms): 59 to 61 s each on one H200.", "r²SCAN+rVV10 single point of a molecule in our DFT code, with a search for lower electronic states, 3 runs (20 to 29 atoms): 36 to 110 s each on 16 vCPUs (AMD EPYC, Intel Xeon 6975P-C).", "rev-vdW-DF2 single point of a molecule in our DFT code, with a search for lower electronic states, 3 runs (20 to 29 atoms): 24 to 43 s each on 16 vCPUs (AMD EPYC, Intel Xeon).", "RPBE single point of a molecule in our DFT code, with a search for lower electronic states, 3 runs (20 to 29 atoms): 15 to 36 s each on 16 vCPUs (AMD EPYC, Intel Xeon).", "HSE06-D3(BJ) single point of a molecule in our DFT code, with a search for lower electronic states (29 atoms): 56 s on 16 vCPUs (AMD EPYC).", "ωB97M-V single point of a molecule in our DFT code, with a search for lower electronic states (29 atoms): 355 s on 16 vCPUs (AMD EPYC).", "HSE06-D3(BJ) single point of a molecule in our DFT code, with a search for lower electronic states, 3 runs (5 to 28 atoms): 12 to 15 s each on one H200.", "ωB97M-V single point of a molecule in our DFT code, with a search for lower electronic states, 3 runs (5 to 28 atoms): 14 to 29 s each on one H200.", "r²SCAN+rVV10 single point of the bulk crystal in our DFT code, with a search for lower electronic states (30 atoms): 18 s on 16 vCPUs (AMD EPYC).", "rev-vdW-DF2 single point of the bulk crystal in our DFT code, with a search for lower electronic states (30 atoms): 11 s on 16 vCPUs (AMD EPYC).", "RPBE single point of the bulk crystal in our DFT code, with a search for lower electronic states (30 atoms): 10 s on 16 vCPUs (AMD EPYC).", "HSE06-D3(BJ) single point of the bulk crystal in our DFT code, with a search for lower electronic states (30 atoms): 23 s on one H200.", "ωB97M-V single point of the bulk crystal in our DFT code, with a search for lower electronic states (30 atoms): 36 s on one H200."]}